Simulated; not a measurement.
{"formula": "Rb2CuICl3", "space_group": "Aea2", "property": "magnetic ordering temperature, exchange couplings and magnons", "method": {"name": "r²SCAN+U+rVV10 (U = 3 eV on Cu) fit to collinear orders' energies, with a classical Monte Carlo", "program": "The DFT code and UppASD 6.0.2", "known_error": "Our tests had too few crystals with such spins to give its error."}, "notes": ["The couplings are from the energies of collinear orders, with the relaxed crystal held. 14 runs were made, in cells of up to 28 atoms. The k-meshes have 12 to 36 points.", "Without a U, this fit gave KCuF₃ five times its measured temperature, so with spins on Cu its temperatures may be far too high.", "The Curie–Weiss temperature is much rougher than an ordering temperature, and can have the wrong sign where couplings compete.", "A coupling's neighbours are the number of such pairs that an atom of its first site has, on average.", "With the same couplings, quantum spins S would have mean-field and Curie–Weiss temperatures (S + 1)/S times as large as these classical ones.", "With a U the couplings and magnons may still be too strong. Classical spins order too low, which can hide that in the temperature.", "The values leave out spin–orbit coupling.", "The remaining notes are on the crystal's structure and ground state.", "In our tests on five chlorides and bromides, the gap in r²SCAN with a U was up to 1.5 eV too narrow.", "r²SCAN+U+rVV10 can choose the wrong magnetic order, or give one to a crystal that really has none."], "caution": "Some of these results are doubtful; see the notes after them.", "structure": {"cell": {"a": 7.225, "b": 7.225, "c": 16.438}, "sites": [["Rb", "4a", 0, 0, 0], ["Rb", "4a", 0, 0, 0.2617], ["Cu", "4a", 0, 0, 0.6195], ["I", "4a", 0, 0, 0.7869], ["Cl", "4a", 0, 0, 0.477], ["Cl", "8b", 0.2213, 0.2213, 0.6249]], "relaxed_in": "r²SCAN+U+rVV10 (U = 3 eV on Cu)", "starting_structure": "a calculated one, made by putting other elements into a structure from the Materials Project or the Crystallography Open Database and relaxing it with the learned potential PET-OMat"}, "values": {"neel_temperature_K": 18, "mean_field_temperature_K": 42, "curie_weiss_temperature_K": 42, "model_keeps_the_order": true, "magnon_bandwidth_meV": 43, "mean_spins_with_what_they_induce_μB": {"Cu": 1.0}, "chief_couplings": [{"pair": "Cu–Cu", "distance_Å": 5.11, "neighbours": 4, "J_meV": 2.71}]}, "ground_state": {"method": "r²SCAN+U+rVV10", "program": "dft", "energy_above_hull_meV_per_atom": 24, "magnetic_order": "antiferromagnetic"}, "notes_on_the_results": {"notes": ["They are fitted to E = −Σ J e·e over pairs of unit vectors, so a positive J favours parallel spins. There are 5 couplings, out to 9.0 Å, which take in those of longer bonds. Of the couplings, 4 are too small to tell from none, and taken as none. The fit misses the energies by 0.55 meV per spin, where those energies span 12 meV per spin. So large a misfit could hide weak couplings that matter, so the results are rough.", "All of one atom's couplings add up to: Cu +10.8 meV.", "In the model this order is stable against every small turn, so no spiral, canting or other order lies lower.", "In one direction its order has next to no stiffness, since its layers or chains are hardly coupled or since couplings cancel, and a lone layer or chain of such spins never quite orders. So the Monte Carlo's figure is only an estimate: the temperature at which the order spreads across the finite sample that was simulated, or across one of its layers. Whether and where the real crystal orders would depend on its anisotropy and on quantum fluctuations, which are left out.", "The magnons are from linear spin-wave theory without anisotropy, and a softer mode lies below the long waves, so no speed is given for them."]}, "run_times": {"this_property": ["r²SCAN+U+rVV10 single point, 13 runs (spin-polarised): from 12 s (28 atoms, 12 k-points) to 51 s (28 atoms, 18 k-points) on 16 vCPUs, summing to 7.6 min.", "r²SCAN+U+rVV10 single point (14 atoms, 36 k-points, spin-polarised): 62 s on 4 vCPUs (Intel Xeon).", "UppASD, classical Heisenberg Monte Carlo temperature scan with the model's ground state and spin waves (4 spins and 8 couplings per cell, supercells of some thousands of spins): 48 s on 16 vCPUs (AMD EPYC).", "Together these used 2.3 vCPU-hours."]}}